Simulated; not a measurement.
{"formula": "YbMo6Se8", "space_group": "R-3", "property": "electric field gradients and quadrupole couplings", "method": {"name": "r²SCAN", "program": "dft", "known_error": "In our tests on 74 crystals, none a known magnet or with a U, 83 quadrupole couplings lay typically 10% from the measured ones, but small ones can be far off, and in four salts with nearly degenerate d orbitals Fe's Mössbauer splittings were mostly 1.6 to 3 times too large."}, "notes": ["The gradients are for atoms at rest. Vzz is the tensor's principal value of largest size. A coupling is the size of eQVzz/h, for the isotope's tabulated quadrupole moment Q (Stone, IAEA, INDC(NDS)-0833, 2021). A site's number counts its element's sites in the structure's order.", "Spin–orbit coupling is left out, which can move the gradients at and beside Yb. In our tests it moved some heavy elements' by next to nothing, and Bi's in Bi₂Se₃ by over half.", "The gradients are those of the magnetic state, whose order, uneven filling of the orbitals or slight distortion can give a site a gradient or an asymmetry that the structure's symmetry forbids. Where it makes a site's atoms differ, the largest is given. An NQR line leaves out the hyperfine field of that order, which would split it.", "The remaining notes are on the crystal's structure and ground state.", "r²SCAN binds trivalent Yb too weakly, by about 0.6 eV for each Yb atom beyond its usual error, and divalent YbCl₂ by 0.4, in our tests against measurement. It also puts Yb's filled 4f levels too high, which narrows the gap of a compound of divalent Yb or closes it."], "caution": "Some of these results are doubtful; see the notes after them.", "structure": {"cell": {"a": 9.55, "c": 11.864}, "sites": [["Yb", "3a", 0, 0, 0], ["Mo", "18f", 0.0167, 0.1684, 0.4065], ["Se", "6c", 0, 0, 0.2381], ["Se", "18f", 0.0021, 0.6266, 0.749]], "relaxed_in": "r²SCAN", "starting_structure": "a calculated one from the Materials Project"}, "values": {"sites": {"Yb": {"Vzz_1e21_V_per_m2": null}, "Mo": {"Vzz_1e21_V_per_m2": -3.13, "asymmetry": 0.86, "Vzz_axis": "at 25° to its shortest bond (to Se)", "isotope": "95Mo", "quadrupole_coupling_size_MHz": 1.66, "highest_NQR_line_MHz": 0.45}, "Se1": {"Vzz_1e21_V_per_m2": 1.55, "asymmetry": 0.0}, "Se2": {"Vzz_1e21_V_per_m2": -8.89, "asymmetry": 0.49}}}, "ground_state": {"method": "r²SCAN", "program": "dft", "energy_above_hull_meV_per_atom": 0, "magnetic_order": "ferromagnetic", "kind_of_order_is_decided_in_this_method": false}, "notes_on_the_results": {"notes": ["In 10²¹ V/m², Vzz comes out as −15.5 (asymmetry 0.00) at Yb. That isn't given as a value, since the f shell may be partly filled, and this calculation can't be relied on for which of its orbitals are filled.", "By Löwdin's projections, Mo's d orbitals hold 5.22 electrons, and dxy + dx²−y² − (dxz + dyz)/2 − dz² is −0.03, with z along the axis of Vzz. These counts move charge from anions to cations, so they compare only between sites with like neighbours, and to about 0.03 electron. A positive imbalance makes Vzz more positive, but uneven p orbitals, which aren't counted, often outweigh it.", "At Se1 and Se2, a coarser mesh of k-points may change the gradient by up to a quarter, or by 0.04 × 10²¹ V/m² where it is small.", "Where the asymmetry is near 1, Vzz's sign and axis say little.", "The remaining notes are on the crystal's structure and ground state.", "The magnetic order is undecided, since the lowest states are too close to rank with confidence. DFT often gives a metal weak moments that the real one lacks, so this one's may not be real.", "The ground state's Fermi level lies about 0.3 eV below a gap of about 1.2 eV, with 2 holes between them for every 15 atoms."]}, "run_times": {"this_property": ["r²SCAN single point with electric field gradients, 2 runs (15 atoms, spin-polarised): 2.1 min (320 k-points) and 3.5 min (648 k-points) on 16 vCPUs (AMD EPYC).", "r²SCAN single point (15 atoms, 324 k-points, spin-polarised): 3.1 min on 16 vCPUs (AMD EPYC).", "Together these used 2.3 vCPU-hours."]}}